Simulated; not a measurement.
{"formula": "TlLa(SO4)2", "space_group": "R-3m", "property": "Bader charges", "method": {"name": "r²SCAN, with Bader's analysis of the density", "program": "our DFT code", "known_error": "In our tests on over 100 crystals, our DFT code's and VASP's mean charges of an element differed by 0.01 e in the median, and by about 0.3 e at most, in perchlorates, where our DFT code's match a calculation with all the electrons."}, "notes": ["A Bader charge is not an oxidation state: in a salt it's usually smaller, and in an alloy it also counts how the atoms share the space.", "Our own script averages the atoms' charges, and gives any maximum of the density on a bond between two like atoms of a non-metal or metalloid to those atoms.", "The values leave out spin–orbit coupling.", "The remaining notes are on the crystal's structure and ground state.", "The gap in r²SCAN is typically 20 to 30% too narrow, by our tests."], "caution": "The crystal's structure or ground state is in some doubt; see the notes after the results.", "structure": {"cell": {"a": 5.288, "c": 21.415}, "sites": [["Tl", "3a", 0, 0, 0], ["La", "3b", 0, 0, 0.5], ["S", "6c", 0, 0, 0.2324], ["O", "6c", 0, 0, 0.1627], ["O", "18h", 0.1527, 0.8473, 0.2549]], "relaxed_in": "r²SCAN", "starting_structure": "a calculated one, made by putting other elements into a structure from the Materials Project or the Crystallography Open Database and relaxing it with the learned potential PET-OMat"}, "values": {"mean_charges_e": {"Tl": 0.9, "La": 2.33, "S": 4.07, "O": -1.42}, "mean_basin_volumes_Å3": {"Tl": 28.7, "La": 18.1, "S": 3.4, "O": 14.9}}, "ground_state": {"method": "r²SCAN", "program": "our DFT code", "energy_above_hull_meV_per_atom": 6, "magnetic_order": "none"}, "notes_on_the_results": {"notes": ["The remaining notes are on the crystal's structure and ground state.", "The crystal lies 6 meV per atom above another structure of this formula, one built by analogy with a form of TlBiS₂O₈, in space group C2/c."]}, "run_times": {"this_property": ["Our DFT code, r²SCAN single point with Bader charges (12 atoms, 245 k-points): 20 s on 4 vCPUs (Intel Xeon)."]}}